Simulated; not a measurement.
{"formula": "K8CmO6", "space_group": "R-3", "property": "relaxed structure and formation energy", "method": {"name": "r²SCAN", "program": "dft", "known_error": "On compounds of Pa to Cm in our tests, with or without rVV10, it missed over 50 measured formation enthalpies by 0.07 to 0.08 eV per atom and 147 volumes by 2.2% on average."}, "notes": ["DFT took every step of the relaxation. No distortion of lower symmetry was looked for, except any that an order of spins or orbitals brings, so the crystal may be unstable against one.", "The values with spin–orbit coupling rest on a further run, with no atom moved and the spins started along c. All the others leave it out. With Pa to Cm we haven't tested the coupling's effect on the formation energy against measurement, and it can differ much between functionals and between programs.", "The hull is built from a list of measured and predicted phases of these elements, in the same method. Most of those were relaxed by a learned potential and then loosely by DFT, which in a few left the potential's cell as it was.", "In our tests the cohesive energies of Th to Cm missed by up to 1 eV per atom.", "The density takes Cm's mass number as 247.", "A label such as K1 counts that element's sites, in the structure's order.", "The formation energy is relative to bcc K, antiferromagnetic distorted double hcp Cm and O₂ molecules.", "Our list of phases has no other structure of this formula, so none was compared.", "Nearly all the compounds of Cm from which the hull is built are copies of like elements' compounds, so a missing competing phase is likelier than usual.", "A partly filled 5f shell has several states in r²SCAN, and a calculation can end in one that is up to 0.1 eV per atom above the lowest, with another gap and another ranking of the magnetic orders.", "The moments on curium are the spins alone, without the orbital moment, which opposes the spin and is usually as large or larger. The real moments on curium, and their order, may be quite different, or they may vanish.", "Curium has no stable isotope, so this crystal is radioactive.", "Its two gaps alone don't show whether spin–orbit coupling has inverted the bands.", "r²SCAN can choose the wrong magnetic order, or give one to a crystal that really has none."], "caution": "Some of these results are doubtful; see the notes after them.", "values": {"formation_energy_eV_per_atom": -1.545, "energy_above_hull_meV_per_atom": 71, "cohesive_energy_eV_per_atom": 3.39, "band_gap_eV": 0.05, "gap_is_direct": true, "least_direct_gap_eV": 0.05, "density_g_per_cm3": 3.89, "volume_Å3_per_atom": 18.68, "magnetic_order": "ferromagnetic", "kind_of_order_is_decided_in_this_method": false, "net_moment_μB_per_formula_unit": 6.0, "formation_energy_with_spin_orbit_eV_per_atom": -1.558, "band_gap_with_spin_orbit_eV": 0.07, "dimensions_of_bonding": 3, "is_polar": false, "nearest_neighbours_Å": {"Cm–O": 2.35, "K–O": 2.54}, "neighbours": {"K1": "6 O (3 at 2.79 and 3 at 3.05 Å)", "K2": "4 O at 2.54 to 2.88 Å [KO₄, with angles of 84 to 127°; 1 more O at 3.52 Å]", "Cm": "6 O at 2.35 Å [CmO₆ octahedron]", "O": "1 Cm at 2.35 Å and 6 K at 2.54 to 3.05 Å"}, "shortest_distances_of_other_pairs_Å": {"K–K": 3.12, "K–Cm": 3.44}, "lowest_mixture_of_other_formulas": [{"formula": "K2O", "space_group": "Fm-3m", "share_of_atoms": 0.6, "formation_energy_eV_per_atom": -1.167, "structure_is_from": "the Materials Project"}, {"formula": "K2CmO3", "space_group": "C2/m", "share_of_atoms": 0.4, "formation_energy_eV_per_atom": -2.291, "structure_is_by_analogy": true}], "energy_above_that_mixture_meV_per_atom": 71}, "structure": {"cell": {"a": 7.157, "c": 18.956}, "sites": [["K", "6c", 0, 0, 0.3406], ["K", "18f", 0.0252, 0.3863, 0.8862], ["Cm", "3a", 0, 0, 0], ["O", "18f", 0.0164, 0.2832, 0.0679]], "relaxed_in": "r²SCAN", "before_relaxation": {"source": "a guess, made by putting other elements into another crystal's structure, with its cell estimated from like compounds, by learned potentials and a fit to DFT's volumes", "space_group": "R-3", "cell": {"a": 6.975, "c": 20.002}, "sites": [["K", "6c", 0, 0, 0.3392], ["K", "18f", 0.0214, 0.3833, 0.8858], ["Cm", "3a", 0, 0, 0], ["O", "18f", 0.0137, 0.2809, 0.0667]]}}, "notes_on_the_results": {"notes": ["The relaxed crystal is itself among the listed phases, one built by analogy with a form of Li₈CeO₆.", "The magnetic order is undecided, since the lowest states are too close to rank with confidence. The spins lie 7.2 Å or more apart and hardly couple, so they would be paramagnetic at all but the lowest temperatures.", "The band gap is direct, at the zone-boundary point k = (0, 0, 1.5). Both edges of the gap belong to the majority spin. r²SCAN puts the filled 5f levels of curium too high and the empty ones too low, so the real gap may be much wider than r²SCAN's, as it was by 1.5 to 2 eV in our tests of three dioxides. Here k is in the reciprocal axes of the conventional cell."]}, "run_times": {"relaxation_and_ground_state": ["r²SCAN single point, 2 runs (15 atoms, spin-polarised): 29 s (4×4×4 k-mesh, light settings) and 41 s (50 k-points) on 4 vCPUs (Intel Xeon).", "r²SCAN single point, 10 runs (spin-polarised): from 17 s (15 atoms, 196 k-points, light settings) to 2.0 min (30 atoms, 200 k-points) on 16 vCPUs (Intel Xeon), summing to 8.3 min.", "r²SCAN relaxation (15 atoms, 162 k-points, spin-polarised, 10 steps): 3.6 min on 16 vCPUs (Intel Xeon).", "r²SCAN single point with band energies, 3 runs (15 atoms, spin-polarised): from 33 s (400 k-points, bands at 12 k-points) to 72 s (400 k-points, bands at 145 k-points) on 16 vCPUs (Intel Xeon), summing to 2.3 min.", "r²SCAN+SOC single point with band energies, 2 runs (15 atoms, 100 k-points): 1.9 min (bands at 15 k-points) and 1.9 min (with a search for the band edges over many further k-points) on 16 vCPUs (Intel Xeon).", "Together these used 4.9 vCPU-hours."]}}